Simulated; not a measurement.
{"formula": "Sr3ScCrO6", "space_group": "R-3c", "property": "band gap", "method": {"name": "HSE06, without phonons or spin–orbit coupling", "program": "dft", "known_error": "In our tests on 44 magnetic insulators of 3d metals, HSE06 missed the measured gap, mostly an edge of absorption, by 0.7 eV on average, and was usually too wide."}, "notes": ["Excitations within a partly filled d shell can absorb light far below this gap.", "Coordinates of k are in the reciprocal axes of the conventional cell.", "The remaining notes are on the crystal's structure and ground state.", "r²SCAN+U can choose the wrong magnetic order, or give one to a crystal that really has none."], "values": {"band_gap_eV": 4.65, "gap_type": "indirect, but nearly direct", "valence_top_at": "zone-boundary point k = (0, 1, 0.5)", "conduction_bottom_at": "zone-boundary point k = (0.5, 0, 0.5)", "least_direct_gap_eV": 4.66, "least_direct_gap_at": "zone-boundary point k = (0.5, 0, 0.5)", "sizes_of_the_largest_moments_within_atomic_spheres_μB": {"Cr": 2.42}}, "structure": {"cell": {"a": 9.695, "c": 10.925}, "sites": [["Sr", "18e", 0.366, 0, 0.25], ["Sc", "6a", 0, 0, 0.25], ["Cr", "6b", 0, 0, 0], ["O", "36f", 0.0195, 0.1699, 0.3846]], "relaxed_in": "r²SCAN+U (U = 1 eV on Cr)", "starting_structure": "a calculated one from the Materials Cloud three-dimensional crystals database, as copied in the data set Massive Atomic Diversity"}, "ground_state": {"method": "r²SCAN+U", "program": "dft", "energy_above_hull_meV_per_atom": 0, "band_gap_eV": 3.31, "magnetic_order": "antiferromagnetic"}, "run_times": {"this_property": ["HSE06 single point with band energies (22 atoms, 3×3×3 k-mesh, bands at 2 k-points, spin-polarised): 1.9 min on 16 vCPUs (AMD EPYC)."]}}